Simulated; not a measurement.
{"material": "amorphous Sn₆₂Ge₁₆In₁₁Zn₁₁ oxide", "nominal_atomic_percent": {"Ge": 5.64, "In": 3.88, "O": 64.73, "Sn": 21.87, "Zn": 3.88}, "how_its_cells_were_made": "The learned potential PET-MAD-S 1.6 cooled 6 melts of about 101 atoms (starting temperature 3000 to 3400 K) at 66 to 75 K/ps, with its pressure corrected to DFT's, to 45% of their starting temperature, and then to 300 K in a few ps. VASP, in r²SCAN+rVV10 without spin, then relaxed each glass's atoms and volume at 0 K. Springs kept the hot anions from pairing. So fast a quench leaves more disorder than a real glass has, and the composition may really crystallise or unmix.", "cell": "Number 1 of 6. One cell's values scatter about the glass's.", "atoms_in_the_cell": {"Ge": 6, "In": 4, "O": 66, "Sn": 22, "Zn": 4}, "structure": {"method": "A learned potential's quench, last relaxed in r²SCAN+rVV10 by our DFT code.", "cubic_cell_side_angstrom": 10.845, "positions_angstrom": {"Ge": [[1.08, 3.04, 0.03], [0.72, 4.42, 3.07], [5.84, 7.85, 10.71], [4.11, 2.63, 1.24], [8.69, 3.78, 0.27], [3.61, 5.26, 7.39]], "In": [[1.32, 10.28, 10.24], [10.25, 3.97, 8.47], [3.01, 9.29, 1.97], [6.31, 4.67, 9.12]], "O": [[2.25, 6.39, 7.62], [5.69, 8.41, 3.7], [0.53, 1.31, 0.03], [8.96, 2.11, 1.08], [4.01, 2.43, 2.99], [7.09, 2.85, 10.39], [6.6, 6.37, 10.32], [5.47, 8.97, 9.44], [8.76, 7.52, 2.87], [0.35, 8.83, 3.73], [3.26, 3.62, 6.8], [1.43, 0.39, 8.25], [5.74, 3.31, 5.3], [9.71, 9.95, 1.45], [10.78, 5.89, 2.34], [7.96, 4.73, 1.5], [10.09, 4.03, 3.98], [10.29, 10.03, 9.41], [7.13, 8.64, 0.85], [7.33, 5.2, 4.37], [3.28, 10.39, 0.01], [4.72, 5.83, 3.3], [10.59, 0.16, 5.85], [3.92, 1.68, 8.47], [3.76, 9.79, 7.4], [9.56, 1.16, 3.57], [6.94, 5.6, 7.23], [1.12, 5.85, 5.11], [4.4, 7.64, 0.85], [8.37, 0.02, 7.54], [9.07, 7.45, 5.78], [6.12, 8.53, 6.41], [2.08, 5.66, 0.18], [7.02, 0.01, 2.52], [4.33, 5.87, 5.92], [3.17, 8.26, 5.37], [10.62, 6.18, 8.57], [10.44, 4.09, 10.69], [1.35, 2.58, 4.33], [8.14, 8.33, 9.01], [7.57, 0.19, 10.42], [6.6, 2.91, 7.67], [5.94, 0.38, 8.1], [0.25, 2.44, 6.91], [0.46, 8.39, 6.65], [3.21, 1.23, 5.89], [9.4, 2.06, 8.84], [4.36, 5.13, 8.92], [1.29, 8.56, 0.85], [2.65, 7.38, 2.77], [9.95, 7.47, 0.08], [6.85, 2.5, 2.94], [2.82, 2.84, 0.17], [1.34, 3.35, 9.07], [5.11, 1.35, 0.6], [8.43, 4.67, 9.47], [1.57, 0.31, 2.46], [4.89, 4.24, 1.32], [3.78, 10.35, 3.65], [0.7, 3.05, 1.86], [1.9, 8.48, 9.17], [2.44, 4.81, 3.08], [5.85, 0.51, 5.34], [8.38, 2.29, 5.59], [9.53, 4.65, 6.59], [8.19, 9.86, 4.55]], "Sn": [[5.01, 1.91, 6.65], [7.37, 8.9, 2.87], [7.53, 0.98, 4.25], [10.29, 0.49, 7.84], [2.39, 8.39, 7.24], [2.71, 1.21, 3.91], [7.03, 1.45, 1.12], [7.52, 1.43, 8.8], [10.65, 6.4, 6.5], [9.99, 9.2, 5.21], [4.85, 9.46, 5.2], [10.58, 1.03, 1.86], [3.0, 6.38, 4.5], [8.79, 9.39, 10.55], [10.62, 7.92, 2.09], [7.54, 4.1, 6.1], [3.53, 5.92, 1.57], [0.97, 6.98, 10.08], [2.15, 2.17, 7.61], [5.77, 4.15, 3.41], [10.38, 2.31, 5.05], [4.35, 10.62, 9.18]], "Zn": [[7.07, 6.99, 5.88], [8.84, 5.47, 3.02], [7.0, 9.37, 7.84], [8.58, 6.58, 9.6]]}}, "density": {"method": "The volume that VASP's r²SCAN+rVV10 gave after the learned potential's quench.", "known_error": "It was 4% from the measured density (root mean square) in 45 oxide glasses and dense films.", "g_per_cm3": 6.28}, "thermal_conductivity": {"method": "Calculated by the harmonic theory of Allen and Feldman, in r²SCAN+rVV10 without spin, by our plane-wave PAW DFT code. That relaxed the cell's atoms again at its volume, to 0.003 eV/Å, and found its force constants by perturbation theory, at 500 eV and Γ. They were interpolated to 4×4×4 wavevectors, with the long-ranged forces of the Born charges. A mode's diffusivity sums its couplings to the others by the heat flux, and we gave that sum's delta function a Gaussian's standard deviation of 1.1 meV, which is four spacings of the lower half of the modes. The modes have Bose–Einstein statistics, and the structure is frozen at every temperature. Anharmonicity, the long free paths of sound waves, any electrons' heat and a film's interfaces are left out.", "known_error": "It usually reads low, and it failed its check on films. For about 55 bulk oxide glasses at room temperature, it gave a median 0.8 of the measured value, and 0.65 to 1.1 for eight in ten. About a quarter of those were measured as diffusivities, which we multiplied by our own heat capacities. For 19 oxide and nitride films the median was 0.8 too, but that range was 0.5 to 1.6, and it predicted the changes between one laboratory's films no better than assuming none. In–Zn and In–Ga–Zn oxides read 0.45 to 0.75, and no oxide of Hf or Zr could be checked. Other temperatures are nearly unchecked, and the cold values can be much lower still, as Si₃N₄'s was at 100 K.", "at_300_k_w_per_m_k": 0.785, "along_x_y_and_z_at_300_k_w_per_m_k": [0.812, 0.757, 0.784], "by_temperature_w_per_m_k": {"100 K": 0.435, "150 K": 0.575, "200 K": 0.671, "250 K": 0.738, "300 K": 0.785, "400 K": 0.843, "500 K": 0.875, "600 K": 0.894}}, "dielectric_response": {"method": "Perturbation theory in r²SCAN+rVV10 by our DFT code, on a shifted 2×2×2 mesh, with the ions' part from the harmonic modes at Γ. One soft mode can dominate that part in a cell.", "known_error": "These weren't themselves checked against measurements. In 356 oxide cells both constants were a median 2% above those of a method in VASP, whose static constant erred by about 25% against measured oxides. That one was 1.6 to 1.8 times too high for five of nine films with much La or Zr, and only 0.4 to 0.6 of the four highest measured constants, those of Nb₂O₅, SrTa₂O₆, LaLuO₃ and a bismuth borate.", "electronic_dielectric_constant": 4.18, "static_dielectric_constant": 15.0, "mean_born_charges_e": {"Ge": 3.64, "In": 3.44, "O": -2.04, "Sn": 4.08, "Zn": 2.29}}, "run_times": ["r²SCAN+rVV10 relaxation, perturbation theory with a field and Allen–Feldman sums in our DFT code (102 atoms): 627 s on 16 vCPUs (AMD EPYC)."]}